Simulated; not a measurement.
{"formula": "Sc5Zn", "space_group": "C2/m", "property": "relaxed structure and formation energy", "method": {"name": "r²SCAN", "program": "dft", "known_error": "On alloys and other crystals with few anions or none in our tests, it missed measured formation enthalpies by 0.05 eV per atom and volumes by 1.5% on average. Its competing phases and elements may have used any of our builds. Put on one zero, their energies agreed within 0.13 meV per atom in nine of ten, but about one magnetic run in fifty ended in another state."}, "notes": ["A learned potential took the relaxation's first steps, and DFT finished it. No distortion of lower symmetry was looked for, except any that an order of spins or orbitals brings, so the crystal may be unstable against one.", "The hull is built from a list of measured and predicted phases of these elements, in the same method. Most of those were relaxed by a learned potential and then loosely by DFT, which in a few left the potential's cell as it was.", "In our tests the cohesive energies of 22 transition metals missed by 0.4 eV per atom on average, and a compound carries its elements' errors in proportion.", "The states at the Fermi level are averaged over about 0.1 eV.", "A label such as Sc1 counts that element's sites, in the structure's order.", "The formation energy is relative to hcp Sc (ferromagnetic in r²SCAN, unlike the real metal; the moments lower that metal by about 40 meV per Sc atom) and hcp Zn.", "Our list of phases has no other structure of this formula, so none was compared."], "caution": "Some of these results are doubtful; see the notes after them.", "structure": {"cell": {"a": 11.271, "b": 3.385, "c": 7.834, "beta": 112.73}, "sites": [["Sc", "2a", 0, 0, 0], ["Sc", "4i", 0.3289, 0, 0.1982], ["Sc", "4i", 0.358, 0, 0.6369], ["Zn", "2c", 0, 0, 0.5]], "relaxed_in": "r²SCAN", "before_relaxation": {"source": "a calculated one from the Alexandria database", "space_group": "C2/m", "cell": {"a": 11.22, "b": 3.384, "c": 7.826, "beta": 113.12}, "sites": [["Sc", "2a", 0, 0, 0], ["Sc", "4i", 0.3293, 0, 0.1997], ["Sc", "4i", 0.3575, 0, 0.6402], ["Zn", "2c", 0, 0, 0.5]]}}, "values": {"formation_energy_eV_per_atom": -0.083, "energy_above_hull_meV_per_atom": 64, "cohesive_energy_eV_per_atom": 3.68, "band_gap_eV": 0.0, "states_at_fermi_level_per_eV_per_atom": 0.98, "unenhanced_sommerfeld_coefficient_mJ_per_K2_per_mol_of_atoms": 2.31, "density_g_per_cm3": 3.5, "volume_Å3_per_atom": 22.97, "magnetic_order": "antiferromagnetic", "kind_of_order_is_decided_in_this_method": false, "net_moment_μB_per_formula_unit": 0.0, "dimensions_of_bonding": 3, "is_polar": false, "nearest_neighbours_Å": {"Sc–Zn": 2.81, "Sc–Sc": 3.06}, "neighbours": {"Sc1": "12 Sc at 3.16 to 3.42 Å", "Sc2": "2 Zn at 2.94 Å (70° apart) and 11 Sc at 3.25 to 3.42 Å", "Sc3": "2 Zn at 2.81 Å and 10 Sc at 3.06 to 3.39 Å", "Zn": "8 Sc (4 at 2.81 and 4 at 2.94 Å) [cube]"}, "shortest_distances_of_other_pairs_Å": {"Zn–Zn": 3.39}, "lowest_mixture_of_other_formulas": [{"formula": "Sc2Zn", "space_group": "Pnma", "share_of_atoms": 0.5, "formation_energy_eV_per_atom": -0.295, "structure_is_from": "OQMD"}, {"formula": "Sc", "share_of_atoms": 0.5}], "energy_above_that_mixture_meV_per_atom": 64}, "notes_on_the_results": {"notes": ["The relaxed crystal is itself among the listed phases, one from Alexandria.", "The magnetic order is undecided, since the lowest states are too close to rank with confidence. DFT often gives a metal weak moments that the real one lacks, so this one's may not be real."]}, "run_times": {"relaxation_and_ground_state": ["The learned potential PET-MAD, first guess at the structure, which DFT may not use (6 atoms): 13 s on 4 vCPUs (AMD EPYC).", "r²SCAN single point, 4 runs (6 atoms): from 13 s (400 k-points, light settings) to 1.8 min (735 k-points, spin-polarised) on 4 vCPUs, summing to 4.1 min.", "r²SCAN single point, 18 runs (spin-polarised): from 13 s (6 atoms, 400 k-points, light settings) to 95 s (24 atoms, 120 k-points, light settings) on 16 vCPUs (AMD EPYC), summing to 7.8 min.", "r²SCAN relaxation (6 atoms, 288 k-points, spin-polarised, 5 steps): 33 s on 4 vCPUs (AMD EPYC 9R45).", "r²SCAN relaxation (12 atoms, 144 k-points, spin-polarised, 5 steps): 31 s on 16 vCPUs (AMD EPYC).", "r²SCAN single point (12 atoms, 200 k-points, spin-polarised, light settings): 85 s on 16 vCPUs (AMD EPYC).", "r²SCAN single point with band energies (12 atoms, 405 k-points, bands at 261 k-points, spin-polarised): 55 s on 16 vCPUs (AMD EPYC).", "Together these used 3.2 vCPU-hours."]}}